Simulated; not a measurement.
{"reaction": "[Ti(H₂O)₆]³⁺ + Cl⁻ ⇌ [TiCl(H₂O)₅]²⁺ + H₂O", "what": "Binding of Cl⁻, to give Ti(III) with 1 × chloride, at a net charge of +2", "ligand": {"name": "chloride", "as_a_neutral_molecule": "HCl", "SMILES_without_its_movable_protons,_and_with_its_donors_numbered": "[Cl-:1]"}, "about": "An equilibrium in water at 25 °C and infinite dilution, of the sort that decides what wet etches, cleans and polishes dissolve and keep in solution. A complex here has one central atom, and is given in its lowest form found, with whatever number of bound waters that has. Ions and ligands are crossed to fill series, so many of these species would really precipitate, polymerise or react further, or form too slowly to be seen, and none of that is considered.", "series": ["Binding of Cl⁻, to give M(III) with 1 × chloride, at a net charge of +2", "Binding of L, with a charge of −1, to give Ti(III) with 1 × L, at a net charge of +2", "Binding of Cl⁻, to give Ti(III) with n × chloride, at a net charge of +3 − n"], "method": {"solvent": "There are two models of the water, both inside a continuum. The fuller one gives each solute 12 explicit outer waters, beyond any that are bound to its centre. The other has no outer waters. The continuum has no hydrogen bonds, and hydrates small or highly charged ions too weakly, so without outer waters a reaction that neutralises charge is often too favourable by many powers of ten.", "structures": "The learned potential OrbMol-v2, with a cheap continuum and corrections from DFT, searched the number of bound waters, the donors, the protons' places, the shape and the conformation. The lowest forms were then relaxed in B3LYP-D4 by PySCF, in C-PCM water with SMD's radii, with def2-SVP on H to F, def2-TZVP on heavier atoms (less the main groups' f functions), and diffuse functions on N, chalcogens and halogens. They were ranked by their free energy in ωB97M-V, the main method, less 8 kJ/mol for each bound water, which is our estimate of its gain from outer waters. The lowest was given outer waters, as were any close second and any likely form with one or two more bound waters, which may last only among outer ones. The lowest of those was then taken, by that method and the potential's vibrations, or by DFT's own where those were in doubt. It's used in every method. The model with no outer waters uses the form from which that cluster was begun, which needn't be its own lowest. Except under its clusters, a species is described below as it is with no outer waters.", "outer_waters": "The learned potential searched about 250 arrangements of the outer waters on that form, and B3LYP-D4 relaxed the whole of the likeliest cluster in which the solute keeps its protons and ligands. Its vibrations are from one-sided differences of DFT's forces, less the potential's estimate of their anharmonic error. A solute X has the chemical potential of X(H₂O)₁₂, less that of (H₂O)₁₂ at a twelfth of the liquid's concentration. One minimum so stands for the liquid's many arrangements. Bound waters may come off as it relaxes, which leaves more than 12 outer ones, and those further ones are subtracted at water's own chemical potential. The solute's conformation isn't searched again among the waters, so it may keep an inner hydrogen bond that they would really open. A free ligand, or an ion with only water's ligands, usually has the mean of two or three independent searches. Any CCSD(T) value with outer waters is ωB97M-V's, plus what CCSD(T) changes in the reaction without them, in which each proton is for this counted as H₃O⁺ less H₂O. There is none if a species has another form among the waters.", "free_energies": "All methods share the terms for nuclear motion: a rigid rotor with B3LYP-D4's unscaled harmonic vibrations, from differences of its forces, with Grimme's free-rotor entropy for modes under about 100 cm⁻¹. Small imaginary wavenumbers, which waters' nearly free turns often give, count as real. The terms include the spin's multiplicity and the symmetry number, which for a complex and its clusters is that of its donors on the nearest ideal polyhedron, halved if it's chiral and its ligand isn't. A linear complex has the whole molecule's, if that is larger. Other forms, conformers and orbital degeneracy aren't counted. Solutes are at 1 mol/L, and water is the pure liquid.", "stand_ins": "So it searched again, with a closed-shell element standing in for the centre, for the outer waters of [Ti(H₂O)₆]³⁺, and for the outer waters of [TiCl(H₂O)₅]²⁺. DFT relaxed both results with the real element, and the second was taken if it was clearly lower or a new form.", "energies": "Final energies are single points by PySCF, in the def2-TZVPD basis with density fitting, in SMD's continuum of water at 25 °C, with SMD18's radii for Br and I and at least 2 Å for each metal. Elements past Kr have def2's scalar-relativistic core potentials, and there is no other relativity, no spin–orbit coupling and no counterpoise correction. The second continuum is C-PCM, with 1.2 times the van der Waals radii (1.32 Å for H, and at least 2.4 Å for metals) and no surface tensions. The values in a vacuum are on the same structures. There most ions with two or more negative charges don't bind their last electrons, which only the basis holds in. Open shells are unrestricted. Several fillings of the centre's open shell were tried where its levels lie close.", "water": "With outer waters, a water molecule's chemical potential is the step from (H₂O)₁₂ to (H₂O)₁₃, by the means of about 16 searches of each. Without them, it's that of one molecule in the continuum, at 55.34 mol/L.", "properties": "Charges, spins and Wiberg's bond orders are of ωB97M-V's orbitals in SMD, in intrinsic atomic orbitals that are built on the free atoms' Hartree–Fock orbitals. The frontier levels are that calculation's too, where the lowest empty one is often a diffuse state, and the dipole is about the centre of mass.", "tests": "Of 464 species that were searched again with twice the starts, 13 came out over 14 kJ/mol lower with outer waters, which is 2.5 powers of ten in a constant, and 13 as much higher. The largest fall was 25 kJ/mol. Of 925 searches of outer waters on ions that had several, 1 ended over 25 kJ/mol above their middle one, or the lower of two. Such a stray is left out, but wouldn't be noticed in a complex with a ligand, which nearly always has only one. In 189 reactions with no outer waters, ωB97M-V/def2-QZVPPD was 2.9 kJ/mol from the main method on average (4.2% of their free energies' mean size). In 189 reactions with no outer waters, ωB97M-V by Psi4 was 0.9 kJ/mol from the main method on average (1.3% of their free energies' mean size).", "runs": "The runs below include those on rival forms, whose warnings needn't apply to the forms that are used."}, "results": [{"model": "with 12 outer waters", "equation": "[Ti(H₂O)₆]³⁺ + Cl⁻ ⇌ [TiCl(H₂O)₅]²⁺ + H₂O", "known_error": "Against 553 binding constants that were measured, or follow from measured constants, ωB97M-V's values with 12 outer waters were 2.5 powers of ten off on average (50% of their mean size), with a mean error of +1.8. The other methods' average misses were: PBE0-D3(BJ) 3.3, r²SCAN-D4 2.9, CCSD(T) 2.5 (on 131). Between like-charged cases that differ only in the ion or the ligand, the 2741 changes were off by 67% of their measured mean size, and 92% of the 1754 of a power of ten or more had the right sign. Within one oxidation state, the 2708 changes were off by 67% of their measured mean size, and 92% of the 1736 of a power of ten or more had the right sign. The check of ωB97M-V, whose marks were 2 powers of ten, 50% and 85%, was missed. For the 270 with a ligand that we class, like this one, as binding by one donor, the mean error was +0.3, with a standard deviation of 1.9. For the 51 with this case's charges, the mean error was +0.3, with a standard deviation of 2.1. For the 39 with this ligand, the mean error was −1.0, with a standard deviation of 2.0. Too few have this ion to give an error for those.", "scatter": "Independent searches of one solute's outer waters scatter by about 6 kJ/mol, which here is a standard deviation of about 1.4 in the value.", "log₁₀ K of binding": {"ωB97M-V": -1.9, "PBE0-D3(BJ)": -3.2, "r²SCAN-D4": -3.0}, "agreement": "The 3 methods agree in sign, and span 1.3, or 68% of ωB97M-V's value. They share the structures and the model of the water, whose errors aren't in that spread."}, {"model": "with no outer waters", "equation": "[Ti(H₂O)₆]³⁺ + Cl⁻ ⇌ [TiCl(H₂O)₅]²⁺ + H₂O", "known_error": "Against 553 binding constants that were measured, or follow from measured constants, ωB97M-V's values with no outer waters were 9.3 powers of ten off on average (185% of their mean size), with a mean error of +9.3. The other methods' average misses were: PBE0-D3(BJ) 10.0, r²SCAN-D4 10.1, LC-ωPBE-D3(BJ) 10.4, CCSD(T) 9.1 (on 188). Between like-charged cases that differ only in the ion or the ligand, the 2741 changes were off by 121% of their measured mean size, and 93% of the 1754 of a power of ten or more had the right sign. Within one oxidation state, the 2708 changes were off by 120% of their measured mean size, and 93% of the 1736 of a power of ten or more had the right sign. The check of ωB97M-V, whose marks were 2 powers of ten, 50% and 85%, was missed. For the 270 with a ligand that we class, like this one, as binding by one donor, the mean error was +6.9, with a standard deviation of 5.1. For the 51 with this case's charges, the mean error was +10.5, with a standard deviation of 5.4. For the 39 with this ligand, the mean error was +8.3, with a standard deviation of 4.2. Too few have this ion to give an error for those.", "log₁₀ K of binding": {"ωB97M-V": 11.1, "PBE0-D3(BJ)": 12.3, "r²SCAN-D4": 12.7, "LC-ωPBE-D3(BJ)": 11.6}, "agreement": "The 4 methods agree in sign, and span 1.6, or 14% of ωB97M-V's value. They share the structures and the model of the water, whose errors aren't in that spread.", "in_another_continuum": {"ωB97M-V in C-PCM": 11.5}}], "free_energy's_parts_kJ_per_mol": {"ωB97M-V energy in a vacuum": -1193.8, "ωB97M-V SMD solvation": 1139.4, "B3LYP-D4 nuclear motion, with spin and symmetry": -8.7, "total with no outer waters": -63.1, "ωB97M-V change to the model with outer waters": 74.0, "total with 12 outer waters": 11.0}, "species": [{"species": "[Ti(H₂O)₆]³⁺", "spin": "doublet", "spins_tried": ["doublet"], "ωB97M-V_⟨S²⟩": 0.751, "coordination_number": 6, "shape": "octahedral", "bonds_to_the_centre": [{"donor": "H₂O", "B3LYP-D4_lengths_Å": [2.049, 2.05, 2.05, 2.051, 2.058, 2.061], "ωB97M-V_bond_orders": [0.42, 0.42, 0.42, 0.42, 0.42, 0.42]}], "ωB97M-V_charges_e": {"Ti": 1.53, "H₂O, on average": 0.25}, "ωB97M-V_spin_on_the_centre": 0.99, "most_positive_proton": {"on": "O", "ωB97M-V_charge_e": 0.458, "B3LYP-D4_bond_length_Å": 0.973}, "ωB97M-V_levels_eV": {"highest filled": -10.042, "lowest empty": -0.329}, "ωB97M-V_dipole_D": 1.3, "ωB97M-V_SMD_solvation_energy_kJ_per_mol": -1933.4, "B3LYP-D4_zero_point_energy_kJ_per_mol": 383.9, "symmetry_number": 24, "searched": {"relaxations by the learned potential": 396, "constitutions ranked by DFT": 10, "forms that DFT began to relax": 12}, "other_forms": [{"form": "[Ti(H₂O)₇]³⁺", "spin": "doublet", "shape": "capped trigonal prismatic", "donors": {"H₂O": 7}, "free_energy_above_it_with_no_outer_waters_kJ_per_mol": {"ωB97M-V": 19.2, "PBE0-D3(BJ)": 24.2, "r²SCAN-D4": 16.5, "LC-ωPBE-D3(BJ)": 26.6}}], "forms_compared_with_outer_waters": {"about": "Each is from its own search, and as DFT left it. Their free energies are by ωB97M-V and the learned potential's vibrations, and are unsure by about 10 kJ/mol. ", "forms": [{"form": "[Ti(H₂O)₆]³⁺", "spin": "doublet", "shape": "octahedral", "donors": {"H₂O": 6}, "free_energy_kJ_per_mol": 0}, {"form": "[Ti(H₂O)₇]³⁺", "spin": "doublet", "shape": "capped trigonal prismatic", "donors": {"H₂O": 7}, "free_energy_kJ_per_mol": 13}]}, "its_clusters_with_outer_waters": [{"hydrogen_bonds_given_to_the_outer_waters": 11, "hydrogen_bonds_taken_from_them": 0, "ωB97M-V_charge_on_them_e": 0.97, "B3LYP-D4_bonds_to_the_centre_Å": {"H₂O": [2.027, 2.053, 2.065, 2.067, 2.072, 2.082]}, "ωB97M-V_chemical_potential_less_that_with_no_outer_waters_kJ_per_mol": -77.7}, {"hydrogen_bonds_given_to_the_outer_waters": 12, "hydrogen_bonds_taken_from_them": 2, "ωB97M-V_charge_on_them_e": 0.96, "B3LYP-D4_bonds_to_the_centre_Å": {"H₂O": [2.046, 2.059, 2.069, 2.07, 2.08, 2.103]}, "ωB97M-V_chemical_potential_less_that_with_no_outer_waters_kJ_per_mol": -73.4}]}, {"species": "Cl⁻", "spin": "singlet", "ωB97M-V_most_negative_donor's_charge_e": -1.0, "ωB97M-V_levels_eV": {"highest filled": -8.9, "lowest empty": 2.17}, "ωB97M-V_dipole_D": 0.0, "ωB97M-V_SMD_solvation_energy_kJ_per_mol": -269.7, "B3LYP-D4_zero_point_energy_kJ_per_mol": 0.0, "symmetry_number": 1, "its_clusters_with_outer_waters": [{"hydrogen_bonds_given_to_the_outer_waters": 0, "hydrogen_bonds_taken_from_them": 4, "ωB97M-V_charge_on_them_e": -0.25, "ωB97M-V_chemical_potential_less_that_with_no_outer_waters_kJ_per_mol": -32.2}, {"hydrogen_bonds_given_to_the_outer_waters": 0, "hydrogen_bonds_taken_from_them": 4, "ωB97M-V_charge_on_them_e": -0.27, "ωB97M-V_chemical_potential_less_that_with_no_outer_waters_kJ_per_mol": -30.5}, {"hydrogen_bonds_given_to_the_outer_waters": 0, "hydrogen_bonds_taken_from_them": 4, "ωB97M-V_charge_on_them_e": -0.26, "ωB97M-V_chemical_potential_less_that_with_no_outer_waters_kJ_per_mol": -31.9}]}, {"species": "[TiCl(H₂O)₅]²⁺", "spin": "doublet", "spins_tried": ["doublet"], "ωB97M-V_⟨S²⟩": 0.752, "coordination_number": 6, "shape": "octahedral", "opposite_each_other": ["Cl and H₂O", "H₂O and H₂O", "H₂O and H₂O"], "bonds_to_the_centre": [{"donor": "Cl", "B3LYP-D4_lengths_Å": [2.303], "ωB97M-V_bond_orders": [0.85]}, {"donor": "H₂O", "B3LYP-D4_lengths_Å": [2.068, 2.069, 2.085, 2.086, 2.157], "ωB97M-V_bond_orders": [0.4, 0.4, 0.38, 0.38, 0.31]}], "ωB97M-V_charges_e": {"Ti": 1.38, "Cl": -0.47, "H₂O, on average": 0.22}, "ωB97M-V_spin_on_the_centre": 1.01, "most_positive_proton": {"on": "O", "ωB97M-V_charge_e": 0.45, "B3LYP-D4_bond_length_Å": 0.972}, "ωB97M-V_levels_eV": {"highest filled": -9.695, "lowest empty": -0.102}, "ωB97M-V_dipole_D": 16.95, "ωB97M-V_SMD_solvation_energy_kJ_per_mol": -1033.0, "B3LYP-D4_zero_point_energy_kJ_per_mol": 322.2, "symmetry_number": 4, "searched": {"relaxations by the learned potential": 132, "constitutions ranked by DFT": 4, "forms that DFT began to relax": 6}, "B3LYP-D4_harmonic_wavenumbers_cm⁻¹": "49 68 80 96 100 120 130 138 150 165 167 174 176 190 204 219 220 246 304 345 367 389 413 421 428 553 575 594 599 620 1569 1570 1574 1576 1580 3729 3730 3731 3732 3737 3808 3808 3810 3812 3812", "B3LYP-D4_atoms_Å": "Ti 0.000 0.000 0.000; Cl 0.736 -1.488 -1.597; O -0.825 1.320 -1.387; O 0.730 -1.125 1.598; O 1.715 1.156 0.057; O -1.865 -0.850 0.274; O -0.685 1.380 1.509; H -0.421 2.178 -1.598; H -1.785 1.414 -1.508; H 1.499 -0.840 2.119; H 0.144 -1.623 2.193; H 2.366 1.130 0.778; H 1.807 2.012 -0.395; H -2.680 -0.534 -0.152; H -2.120 -1.382 1.047; H -1.643 1.504 1.619; H -0.286 2.266 1.538", "its_clusters_with_outer_waters": [{"hydrogen_bonds_given_to_the_outer_waters": 10, "hydrogen_bonds_taken_from_them": 0, "ωB97M-V_charge_on_them_e": 0.75, "B3LYP-D4_bonds_to_the_centre_Å": {"Cl": [2.337], "H₂O": [2.079, 2.093, 2.094, 2.098, 2.11]}, "ωB97M-V_chemical_potential_less_that_with_no_outer_waters_kJ_per_mol": -42.1}], "the_first_cluster's_B3LYP-D4_atoms_Å": "Ti 0.000 0.000 0.000; Cl 0.561 -1.546 -1.660; O -0.676 1.484 -1.340; O 0.582 -1.161 1.623; O 1.883 0.913 0.050; O -1.960 -0.708 0.246; O -0.592 1.423 1.418; H -0.156 2.321 -1.279; H -1.631 1.695 -1.204; H 1.273 -0.726 2.190; H -0.166 -1.512 2.176; H 2.301 0.862 0.952; H 1.874 1.856 -0.248; H -2.650 -0.029 0.061; H -2.125 -1.130 1.130; H -0.828 1.210 2.364; H -0.213 2.336 1.443; O 1.196 3.398 -0.758; H 1.664 4.081 -1.261; H 1.022 3.767 0.139; O -2.314 -4.647 2.375; H -1.856 -5.201 3.026; H -3.254 -4.861 2.492; O -2.436 -0.933 5.084; H -2.042 -1.364 5.860; H -3.376 -0.826 5.303; O 1.322 2.426 3.997; H 1.680 2.751 4.856; H 0.446 2.016 4.185; O -1.196 1.306 3.995; H -1.887 2.010 3.952; H -1.615 0.533 4.433; O -1.768 -1.969 2.604; H -1.975 -2.934 2.569; H -2.059 -1.649 3.487; O 2.517 0.415 2.598; H 2.174 1.141 3.176; H 3.382 0.126 2.972; O -3.054 3.297 3.637; H -3.194 3.366 2.679; H -2.728 4.173 3.897; O 0.529 3.871 1.847; H 0.908 3.494 2.684; H -0.117 4.539 2.123; O 4.941 -0.477 3.555; H 5.607 0.225 3.639; H 4.893 -0.871 4.440; O -3.319 1.517 -0.620; H -3.590 2.174 0.042; H -4.046 1.488 -1.262; O 2.443 3.351 6.339; H 1.962 4.085 6.753; H 2.502 2.678 7.035"}], "run_times": ["a search by a learned potential (OrbMol-v2, with a cheap continuum), with single points by B3LYP-D4 in C-PCM water in PySCF, 3 runs (3 to 22 atoms): 18 to 247 s each on 8 vCPUs (AMD EPYC).", "relaxation of the likeliest forms by B3LYP-D4 in C-PCM water, in PySCF, 3 runs (20 to 22 atoms): 918 to 1,148 s each on 8 vCPUs (AMD EPYC, Intel Xeon).", "a search by a learned potential (OrbMol-v2, with a cheap continuum), with single points and forces by B3LYP-D4 in C-PCM water in PySCF, 2 runs (20 to 22 atoms): 219 to 231 s each on 8 vCPUs (AMD EPYC).", "relaxation of the likeliest forms by B3LYP-D4 in C-PCM water, in PySCF (3 atoms): 17 s on 4 vCPUs (AMD EPYC).", "vibrations by B3LYP-D4 in C-PCM water, in PySCF (3 atoms): 5 s on 4 vCPUs (AMD EPYC).", "def2-TZVPD single points in PySCF, in four functionals in SMD water, and in ωB97M-V also in C-PCM and a vacuum, 9 runs (1 to 22 atoms): 9 to 720 s each on 4 vCPUs (AMD EPYC, Intel Xeon).", "vibrations by B3LYP-D4 in C-PCM water, in PySCF, 3 runs (17 to 22 atoms): 339 to 582 s each on 16 vCPUs (AMD EPYC, Intel Xeon).", "a search of outer waters by a learned potential (OrbMol-v2, with a cheap continuum), 8 runs (37 to 58 atoms): 419 to 1,541 s each on 32 vCPUs (AMD EPYC).", "relaxation with outer waters by B3LYP-D4 in C-PCM water, in PySCF, 13 runs (37 to 58 atoms): 310 to 2,531 s each on 16 vCPUs (AMD EPYC, Intel Xeon).", "a search of outer waters by a learned potential (OrbMol-v2, with a cheap continuum), with a closed-shell stand-in for the centre, 5 runs (53 to 58 atoms): 1,212 to 1,801 s each on 32 vCPUs (AMD EPYC, Intel Xeon).", "def2-TZVPD single points in PySCF, in three functionals in SMD water, 3 runs (53 to 55 atoms): 1,306 to 2,302 s each on 16 vCPUs (AMD EPYC, Intel Xeon).", "def2-TZVPD single points in PySCF, in three functionals in SMD water, 2 runs (58 atoms): 938 to 1,071 s each on 32 vCPUs (AMD EPYC, Intel Xeon).", "vibrations with outer waters by B3LYP-D4 in C-PCM water, in PySCF, 12 runs (37 to 55 atoms): 642 to 2,152 s each on 32 vCPUs (AMD EPYC, Intel Xeon).", "single point by B3LYP-D4 in C-PCM water, in PySCF (1 atoms): 11 s on 4 vCPUs (AMD EPYC).", "def2-TZVPD single points in PySCF, in three functionals in SMD water, 3 runs (37 atoms): 535 to 639 s each on 8 vCPUs (AMD EPYC, Intel Xeon)."]}